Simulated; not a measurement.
{"formula": "SrHgF5", "space_group": "C2/c", "property": "refractive index and optical absorption", "method": {"name": "r²SCAN by independent particles, moved to HSE06's gap, without excitons, local fields, phonons or spin–orbit coupling", "program": "dft", "known_error": "We have no test on magnets, and in our tests on 54 other crystals with direct gaps over 1.2 eV, it missed the refractive index measured below the gap by 3% on average."}, "notes": ["The onsets share the error of HSE06's gap. We have no test on such magnets, and in our tests on 44 magnetic insulators of 3d metals HSE06 missed the measured gap by 0.7 eV on average.", "The remaining notes are on the crystal's structure and ground state.", "r²SCAN can choose the wrong magnetic order, or give one to a crystal that really has none."], "caution": "Some of these results are doubtful; see the notes after them.", "structure": {"cell": {"a": 9.823, "b": 7.016, "c": 8.52, "beta": 115.78}, "sites": [["Sr", "4e", 0, 0.4597, 0.25], ["Hg", "4a", 0, 0, 0], ["F", "4e", 0, 0.1143, 0.25], ["F", "8f", 0.002, 0.3107, 0.972], ["F", "8f", 0.2299, 0.0048, 0.616]], "relaxed_in": "r²SCAN", "starting_structure": "a calculated one from the Alexandria database"}, "values": {"refractive_index_at_long_wavelengths": 1.88, "electronic_permittivity": 3.54, "refractive_index_at_589_nm": 1.33, "refractive_index_at_589_nm_by_polarisation": {"along c": 0.76, "perpendicular to the bc plane": 1.18, "along b": 1.91}, "birefringence_at_long_wavelengths": 0.074, "birefringence_at_589_nm": 1.15, "abbe_number": null, "onset_of_direct_absorption_at_1_per_μm_eV": 1.54, "onset_above_band_gap_eV": 0.24, "onset_of_direct_absorption_at_10_per_μm_eV": 1.59, "direct_absorption_at_589_nm_per_μm": 11, "efficiency_of_an_ideal_solar_cell_0.5_μm_thick_by_direct_absorption_percent": 23.6}, "ground_state": {"method": "r²SCAN", "program": "dft", "energy_above_hull_meV_per_atom": 62, "magnetic_order": "antiferromagnetic"}, "notes_on_the_results": {"notes": ["Every transition is moved up by 0.98 eV, which makes the least direct gap 1.31 eV, as in HSE06. That is also its band gap, to within 0.02 eV.", "The transition across r²SCAN's least direct gap is forbidden or nearly so: its Kane energy 2|p|²/m is under 0.01 eV. No transition at that point up to 3.0 eV higher has a mean Kane energy of 1 eV.", "Some polarisation reaches 1 per μm at 1.53 eV, and at 1.76 eV all of them do, a spread of 0.22 eV. The first polarisation lies along c and the last along b, 90° apart.", "Up to 8 eV, the mean ε₂, smoothed by 0.1 eV, has peaks of 6.3 at 1.9 eV, 2.0 at 3.4 eV, 5.3 at 4.6 eV and 0.74 at 7.2 eV.", "Light of 589 nm lies above the direct gap, so the index there is the real part of a complex one, which we haven't tested and which can change fast with the wavelength. The mean index doesn't rise from 656 nm to 486, where it is 2.22 and 1.32, so it has no Abbe number.", "Sunlight (AM1.5G) offers 35.7 mA/cm² above the band gap of 1.30 eV, of which a film 500 nm thick on a mirror, with no reflection at its front, absorbs 25.7. With only the radiative loss of a perfect absorber with that gap, a film's efficiency would be 23.6%. That is as uncertain as the absorption near the edge.", "The shift exceeds the gap that it corrects, so the strength of the absorption near the edge is uncertain. Where that absorption is strong, the index is uncertain too, even at long wavelengths. In a magnet one shift for all transitions is crude, and those within an ion's own shell, which colour many such crystals, are missing. If p, d or f levels of Hg form a band edge, spin–orbit coupling mixes them, which can brighten a weak or forbidden transition, though not one that parity forbids, and can shrink the spread between polarisations.", "The remaining notes are on the crystal's structure and ground state.", "The crystal's relaxation moved far from the starting structure.", "In r²SCAN, a gap as narrow as this crystal's is often half the real one, or less."]}, "run_times": {"this_property": ["HSE06 single point with band energies (28 atoms, 18 k-points, bands at 8 k-points, spin-polarised): 71 s on 32 vCPUs (Intel Xeon).", "r²SCAN single point with independent-particle optics (28 atoms, 192 k-points, 253 bands, k·p interpolation between the k-points, spin-polarised): 8.9 min on 16 vCPUs (Intel Xeon).", "r²SCAN single point with independent-particle optics (28 atoms, 192 k-points, 1 k-point for the optics, 54 empty bands, spin-polarised): 4.0 min on 16 vCPUs (Intel Xeon).", "Together these used 4.1 vCPU-hours."]}}